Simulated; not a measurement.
{"formula": "RbTlCaBr4", "space_group": "I4mm", "property": "orbital make-up of the electronic states", "method": {"name": "r²SCAN+rVV10, with Löwdin's projections of the states", "program": "our DFT code", "known_error": "In our tests on 61 crystals, our DFT code and VASP agreed within 0.05 eV on a centre and 1 point on a share nine times in ten, but another choice of orbitals often changes a share by 10 to 60% of itself, and typically moves a centre by 0.1 eV, or by 0.3 for an early metal's d and 0.7 for a metal's p."}, "notes": ["Our DFT code projects the states on free atoms' orbitals, made orthogonal by Löwdin's method, and our own script averages over energy, so counts and shares are approximate.", "A shell's centre is the mean energy of the middle 80% of its filled states, over all its element's atoms, and its marks are the means around their 10% and 90% points. Its count includes its share of the bonds, so a formally empty shell has one too.", "Energies are from the valence-band top, and states are counted down to −17 eV. A shell may have gaps between its marks, so its centre is a mean and needn't be a level. Weight in a distant band can pull a mark far out, and the centre too.", "The shares of the highest filled and the lowest empty state are means over any states that are degenerate with them. Those within 0.3 eV can differ, since a flatter band nearby can outweigh that state.", "The rest of the states lies in shells that aren't named, such as most elements' outer s, or in no orbital, as between the atoms. Most metals' empty p shells aren't projected on, so their neighbours' counts and shares take in part of that weight.", "The empty d shell of Ca is projected on for the shares, and not for the counts.", "The d shell of Ca is wide enough to take in part of the neighbours' states, so its weight in the filled states can be too high.", "These states are calculated without spin–orbit coupling, which would split Br 4p, Rb 4p and Tl 6p.", "The remaining notes are on the crystal's structure and ground state.", "Without spin–orbit coupling, the gap in r²SCAN+rVV10 of a halide of Tl or Pb is typically about 10% too narrow.", "With spin–orbit coupling a gap in r²SCAN+rVV10 is usually too narrow, so it needn't be nearer the real one than the gap without."], "values": {"filled_shells": {"Rb 4p": {"electrons_per_atom": 6.0, "centre_eV": -9.22, "lower_mark_eV": -9.3, "upper_mark_eV": -9.2}, "Tl 6s": {"electrons_per_atom": 2.0, "centre_eV": -3.35, "lower_mark_eV": -3.9, "upper_mark_eV": -0.5}, "Tl 6p": {"electrons_per_atom": 0.7, "centre_eV": null, "lower_mark_eV": null, "upper_mark_eV": -0.4}, "Br 4p": {"electrons_per_atom": 5.7, "centre_eV": -1.01, "lower_mark_eV": -2.2, "upper_mark_eV": -0.2}}, "shares_within_0.3_eV_of_the_valence_band_top_percent": {"Br 4p": 94, "Tl 6s": 3, "Tl 6p": 1, "Ca 3d": 1, "the rest": 1}, "shares_within_0.3_eV_of_the_conduction_band_bottom_percent": {"Tl 6p": 82, "Br 4p": 6, "Ca 3d": 3, "the rest": 9}, "shares_of_the_highest_filled_state_percent": {"Br 4p": 99}, "shares_of_the_lowest_empty_state_percent": {"Tl 6p": 84, "Br 4p": 6, "Ca 3d": 1, "the rest": 9}}, "structure": {"cell": {"a": 5.556, "c": 16.797}, "sites": [["Rb", "2a", 0, 0, 0], ["Tl", "2a", 0, 0, 0.2792], ["Ca", "2a", 0, 0, 0.6376], ["Br", "2a", 0, 0, 0.4655], ["Br", "2a", 0, 0, 0.8055], ["Br", "4b", 0, 0.5, 0.1371]], "relaxed_in": "r²SCAN+rVV10", "starting_structure": "a calculated one from the Alexandria database"}, "ground_state": {"method": "r²SCAN+rVV10", "program": "our DFT code", "energy_above_hull_meV_per_atom": 69, "magnetic_order": "none"}, "notes_on_the_results": {"notes": ["Part of Tl 6p lies far down, among the s bands, which pull its lower mark down to −13.1 eV, and can pull its centre too, which comes out at −2.79 eV, so neither is given as a value.", "The highest energy at which Rb 4p holds most of the states is −9.18 eV, and the next band begins 5.30 eV above that."]}, "run_times": {"this_property": ["Our DFT code, r²SCAN+rVV10 single point with density of states, 2 runs (7 atoms, 5×5×5 k-mesh, 11×11×11 k-mesh for the density of states): 21 to 29 s each on 16 vCPUs (Intel Xeon).", "Of these, the runs added for the analysis of the shells (methods run: r²SCAN+rVV10) used 7.7 vCPU-minutes.", "Of these, the runs added for the analysis of the band edges (methods run: r²SCAN+rVV10) used 5.6 vCPU-minutes.", "A calculation may also rest on runs that weren't added for it."]}}